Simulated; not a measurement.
{"formula": "Pb4Ga4GeS12", "space_group": "P-42_1c", "property": "relaxed structure and ground state", "method": {"name": "BLYP", "program": "dft", "in_general": "The crystal is relaxed with density functional theory in a plane-wave PAW code, using BLYP, a GGA functional, with spin. DFT starts from a learned potential's guess (PET-MAD or PET-OMat) where that lies near the starting structure, and from the starting structure too where the guess goes far. A few collinear magnetic orders are tried wherever a moment survives, and the relaxation keeps the starting symmetry unless such an order lowers it. All this is at 0 K, for perfectly ordered crystals, without zero-point energy, spin–orbit coupling, a Hubbard U or long-range dispersion forces.", "caveats": ["Spin–orbit coupling, which is left out, may narrow this gap. In our tests on 186 insulators with lead, pooled over methods from PBE and r²SCAN to hybrids and G₀W₀, it took 0.3 eV off the gap in the median, and up to 1.4."]}, "structure": {"cell": {"a": 13.285, "c": 6.59}, "sites": [["Pb", "8e", 0.0038, 0.318, 0.3822], ["Ga", "8e", 0.148, 0.7625, 0.9593], ["Ge", "2a", 0, 0, 0], ["S", "8e", 0.0229, 0.6391, 0.9689], ["S", "8e", 0.093, 0.0986, 0.214], ["S", "8e", 0.1883, 0.7891, 0.3041]], "relaxed_in": "BLYP", "starting_structure": "a measured one from the Crystallography Open Database", "before_relaxation": {"space_group": "P-42_1c", "cell": {"a": 12.673, "c": 6.128}, "sites": [["Pb", "8e", 0.0106, 0.3139, 0.4118], ["Ga", "8e", 0.1482, 0.7645, 0.9509], ["Ge", "2a", 0, 0, 0], ["S", "8e", 0.0176, 0.6401, 0.9641], ["S", "8e", 0.0933, 0.0957, 0.2388], ["S", "8e", 0.1912, 0.797, 0.3044]]}}, "values": {"volume_Å3_per_atom": 27.69, "density_g_per_cm3": 4.47, "formation_energy_eV_per_atom": -0.622, "band_gap_eV": 2.33, "least_direct_gap_eV": 2.38, "magnetic_order": "none"}, "measured": ["Measured at an unlisted temperature: a = 12.673 Å and c = 6.128 Å (Chen et al., Inorganic Chemistry, 2013; COD 4335589). The relaxed volume is 18.2% larger. In the measured cell, the relaxed fractional coordinates put every atom within 0.21 Å of its measured place. One Ge atom's 4 nearest S in the measured crystal lie at a mean of 2.24 Å, and in the relaxed one the same atoms lie at a mean of 2.29 Å. Either the calculation or the measurement may be at fault, since published coordinates are often much less sure than the cell."], "notes_on_the_results": {"notes": ["Relaxed Pb₄Ga₄GeS₁₂: space group P-42_1c, 42 atoms in the primitive cell, 27.69 Å³ per atom, 4.47 g/cm³", "Neighbours: Pb has 5 S at 2.81 to 3.34 Å [2 more S at 3.85 to 3.92 Å]. Ga has 4 S at 2.33 to 2.36 Å [GaS₄ tetrahedron, angles 104 to 114°]. Ge has 4 S at 2.29 Å [GeS₄ tetrahedron, angles 104 to 112°]. S1 has 1 Ga at 2.34 Å and 3 Pb (1 at 2.81, 1 at 2.90 and 1 at 3.31 Å). S2 has 1 Ge at 2.29 Å, 1 Ga at 2.33 Å (Ge–S–Ga 108°) and 1 Pb at 3.34 Å. S3 has 2 Ga at 2.35 and 2.36 Å (113° apart) and 1 Pb at 2.97 Å. The shortest Pb–Ga distance is 3.60 Å, Ga–Ge 3.73 Å and Ga–Ga 3.94 Å.", "Formation energy: −0.622 eV per atom, from fcc Pb (space group Fm-3m), α-Ga (space group Cmce), Ge (space group Fd-3m) and orthorhombic S₈ (space group Fddd).", "Magnetism: no moments survive from a start with parallel spins.", "Band gap (BLYP): 2.33 eV, indirect, from M to Γ. The least direct gap is 2.38 eV, at Γ. Spin–orbit coupling, which is left out, may narrow this gap. In our tests on 186 insulators with lead, pooled over methods from PBE and r²SCAN to hybrids and G₀W₀, it took 0.3 eV off the gap in the median, and up to 1.4."]}, "run_times": {"this_calculation": ["The learned potential PET-MAD, first guess at the structure, which DFT may not use (42 atoms): 26 s on 4 vCPUs (AMD EPYC).", "BLYP single point, 2 runs (42 atoms): 34 s (32 k-points) and 54 s (12 k-points, spin-polarised) on 4 vCPUs (AMD EPYC).", "BLYP relaxation, 2 runs (42 atoms): 8 s (8 k-points, 2 steps) and 24 s (12 k-points, 8 steps) on 16 vCPUs (AMD EPYC).", "BLYP single point with band energies, 2 runs (42 atoms, 8 k-points): 22 s (bands at 15 k-points) and 44 s (bands at 33 k-points) on 16 vCPUs (AMD EPYC).", "Together these used 34 vCPU-minutes."]}}